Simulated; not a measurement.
{"material": "amorphous SiO₂/largely crystalline HfO₂ with an oxide layer of 75% Al and 25% Ag", "family": "dipole layers between amorphous silica and largely crystalline hafnia", "design": {"dopant": "Al", "codopant": "Ag", "share": 25}, "added_cations_1e14_per_cm2": {"Ag": 1.81, "Al": 5.44}, "method": "Learned potentials made this structure. NEP89 quenched the two films, and PET-MAD relaxed them, and then, with every mass set to 25 u, melted the middle of the stack at 5000 K, held it at 3200 K for 4.5 ps, cooled it to 1400 K in 9 ps and then to 100 K, and relaxed it. r²SCAN at 500 eV (PAW, Γ point, dipole correction) then relaxed it for up to 12 steps, towards 0.12 eV/Å. Atoms tagged 0 stayed where the potentials put them, and those tagged 2 moved as one body. The undoped stacks' and crystalline oxides' values were calculated beforehand in the DFT code, with the same PAW files. A threshold shift is the vacuum step of a blank, which is the same stack with a layer of HfO₂, less this stack's.", "check_against_measurements": "This method missed its check: for six elements, differences between mean shifts were 0.32 V off, where 0.25 was allowed and predicting no change gives 0.44. That supports a large change's direction, and not its size. The other quantities are unchecked. No measured shift was compared for Ag. Measured with Al alone, in other stacks: +40 mV for each 10¹⁴/cm² (Suarez-Segovia et al., IEEE Electron Device Letters), and +0.12 V for 0.56 nm of its oxide (Zheng et al., IEEE Transactions on Electron Devices, 2022).", "limits": "There is no silicon channel, gate metal or fixed charge, and the layer was put at the interface by hand. The potentials have no explicit long-range electrostatics. PET-MAD's energies favour large dipoles more than r²SCAN's do, so it probably exaggerates differences between layers. The slab's free faces can set its gap. The melt's height is fixed by an assumed volume for each oxide, which the added thickness mostly repeats.", "note": "This is one small glass. Its step scatters from glass to glass by 0.6 to 1.2 V, depending on the layer, so only the mean of many is a prediction. A state's shares are as the DFT code divides it among the atoms, and another division would give other shares.", "zero_of_the_shifts": "The blank only adds HfO₂ to HfO₂, which should shift nothing, yet its vacuum step lies 0.26 ± 0.05 V from that of the stack with no layer, for an unknown cause. So the zero of these shifts is unsure by about that much, and those from the blank were mostly more negative than the measured ones.", "threshold_shift_of_all_cells_V": {"mean": -0.353, "standard_error": 0.078, "cells": 125, "mean_from_the_stack_with_no_layer": -0.095}, "r2SCAN": {"vacuum_step_hafnia_less_silica_eV": -0.274, "slab_gap_eV": 3.185, "highest_filled_state_shares": {"O": 0.62, "Si": 0.0, "Hf": 0.03, "Al": 0.01, "Ag": 0.34}, "lowest_empty_state_shares": {"O": 0.45, "Si": 0.06, "Hf": 0.01, "Al": 0.01, "Ag": 0.46}, "threshold_shift_V": -1.227, "largest_force_left_eV_per_angstrom": 0.066, "dopants": {"Ag": {"effective_coordination_number": 3.86, "oxygen_bond_angstrom": 2.421, "share_of_its_oxygens_on_Si": 0.78, "share_of_its_oxygens_on_Hf": 0.44}, "Al": {"effective_coordination_number": 4.17, "oxygen_bond_angstrom": 1.773, "share_of_its_oxygens_on_Si": 0.32, "share_of_its_oxygens_on_Hf": 0.68}}, "Si_O_Si_bridges": 43, "oxygens_on_one_Si": 10, "O_O_bonds": 0}, "structure_from_the_learned_potentials": {"cell_angstrom": [10.5, 10.5, 28.0], "elements": "O Si O O O O Si O O O Si O O O Si O O Si O Si O Si O O O Si O Si Si O Si Si O O O O Si O O O O O Si O O O O O Si Si Si Si O O O O O O O O Si O O Si Si Si O O Si O Si O O Hf O Hf Hf Hf Hf O Hf O Hf Hf O O Hf O Hf O Hf O Hf O O Hf O O O Hf O Hf O O O O O O O O O O Hf O O O O O O O O O O O Hf Hf Hf O Hf O O Hf O O O O Hf O Hf O Hf O O O O Al O O O Al Al Al O O Ag Al Ag O Al O O O", "tags": "010100001001101001000101011101000010001111011110110101011011111010010011112211221221121212112222111112212221122121222111122212211112121112222121111111111111111111", "positions_angstrom": [[2.121, 7.28, 5.024], [6.244, 8.556, 9.769], [10.264, 1.556, 7.758], [1.374, 1.255, 11.969], [2.691, 8.242, 7.513], [8.355, 8.876, 6.578], [4.831, 10.38, 5.907], [0.05, 10.174, 5.798], [5.071, 3.081, 13.118], [6.27, 8.581, 8.146], [0.687, 0.964, 6.535], [9.644, 1.559, 14.093], [9.666, 3.558, 9.348], [10.127, 7.461, 5.395], [8.664, 1.29, 12.857], [0.096, 8.623, 7.81], [5.405, 4.219, 6.173], [4.976, 5.778, 9.942], [1.073, 3.748, 7.363], [0.381, 2.865, 8.518], [3.674, 9.359, 5.329], [9.503, 3.651, 10.969], [3.021, 3.514, 5.5], [7.672, 8.879, 10.46], [0.8, 4.905, 5.04], [6.552, 7.303, 13.968], [9.773, 5.599, 13.71], [4.738, 3.181, 11.544], [0.868, 6.426, 5.607], [5.377, 4.498, 10.854], [1.425, 3.586, 5.788], [3.498, 0.993, 8.13], [4.831, 1.484, 5.433], [4.603, 10.494, 7.5], [5.282, 1.838, 10.802], [6.742, 6.724, 6.416], [9.913, 8.779, 6.348], [4.023, 2.496, 7.732], [3.301, 0.609, 9.691], [1.39, 6.112, 11.94], [8.627, 0.479, 16.646], [0.495, 3.696, 11.606], [6.857, 8.356, 6.66], [3.394, 6.041, 10.135], [3.084, 8.018, 11.942], [8.755, 5.035, 11.309], [5.804, 7.104, 10.352], [1.055, 6.288, 7.226], [2.341, 6.932, 10.988], [8.745, 6.058, 12.563], [1.317, 7.613, 8.116], [8.116, 8.877, 12.019], [0.813, 2.128, 5.385], [8.884, 10.262, 12.306], [2.126, 0.716, 7.277], [3.821, 0.29, 12.349], [3.121, 3.254, 11.462], [6.137, 9.443, 5.664], [7.123, 1.415, 13.328], [1.43, 7.628, 9.755], [4.44, 0.436, 10.886], [1.494, 2.434, 9.594], [4.976, 6.837, 14.199], [5.452, 5.758, 6.787], [6.078, 2.314, 14.161], [3.242, 7.932, 5.995], [4.287, 6.706, 6.18], [5.278, 9.673, 10.389], [4.372, 2.923, 6.189], [5.309, 5.519, 8.393], [1.659, 2.655, 11.2], [9.106, 7.6, 12.174], [5.386, 1.431, 15.274], [5.546, 5.064, 15.465], [2.653, 3.447, 20.955], [4.403, 4.861, 21.441], [2.502, 4.87, 18.632], [8.122, 6.633, 17.231], [4.403, 10.109, 21.455], [6.158, 5.973, 21.161], [6.025, 8.833, 18.872], [9.652, 3.444, 20.959], [0.903, 4.859, 21.441], [2.76, 8.607, 18.679], [1.645, 6.846, 14.667], [2.653, 0.721, 21.159], [9.939, 10.173, 18.179], [4.402, 8.735, 22.927], [2.106, 3.249, 15.784], [7.899, 3.486, 22.914], [3.092, 8.075, 13.957], [4.055, 4.01, 15.85], [9.654, 2.193, 22.543], [2.652, 8.695, 20.971], [4.4, 3.489, 22.912], [0.904, 10.107, 21.455], [10.013, 1.586, 18.717], [7.883, 10.214, 19.123], [2.429, 2.914, 17.943], [0.839, 6.884, 16.746], [6.051, 10.198, 17.298], [7.905, 4.859, 21.445], [0.903, 6.293, 22.972], [0.032, 2.903, 16.432], [4.404, 1.05, 22.972], [6.15, 3.449, 20.957], [6.151, 8.697, 20.972], [0.718, 4.487, 19.364], [6.777, 3.63, 14.853], [0.904, 1.049, 22.973], [0.906, 3.488, 22.912], [1.736, 6.87, 18.618], [2.654, 7.44, 22.551], [4.408, 4.829, 19.305], [7.909, 6.293, 22.975], [9.653, 0.716, 21.164], [6.155, 0.722, 21.161], [7.354, 7.438, 18.765], [1.908, 5.156, 16.755], [1.66, 4.076, 14.123], [1.23, 10.006, 19.205], [9.654, 5.971, 21.157], [9.651, 8.693, 20.97], [4.403, 6.294, 22.971], [6.173, 3.807, 18.81], [7.902, 10.107, 21.457], [6.154, 2.197, 22.542], [7.99, 4.626, 19.33], [3.242, 1.39, 18.901], [7.535, 2.552, 17.968], [4.982, 2.128, 18.795], [2.654, 2.198, 22.541], [3.293, 0.319, 17.167], [2.652, 5.974, 21.156], [7.211, 6.061, 13.128], [2.012, 8.561, 16.736], [9.607, 3.495, 18.564], [7.904, 1.048, 22.977], [9.655, 7.44, 22.551], [0.904, 8.735, 22.927], [6.155, 7.442, 22.552], [4.505, 7.763, 18.248], [7.899, 8.733, 22.928], [7.156, 7.115, 15.469], [0.538, 0.162, 16.471], [7.348, 0.831, 17.774], [9.68, 8.058, 17.231], [1.78, 9.611, 14.021], [4.035, 9.385, 15.144], [2.117, 10.198, 15.827], [2.37, 0.626, 13.287], [4.792, 0.087, 16.146], [6.886, 8.652, 13.122], [6.408, 5.184, 17.214], [8.96, 4.035, 15.211], [9.911, 1.348, 15.804], [1.099, 9.895, 10.595], [9.685, 5.408, 17.192], [1.031, 5.547, 13.532], [8.808, 2.336, 11.605], [2.387, 1.386, 14.886], [4.241, 10.039, 19.427]]}, "structure_after_r2SCAN": {"cell_angstrom": [10.5, 10.5, 28.0], "elements": "O Si O O O O Si O O O Si O O O Si O O Si O Si O Si O O O Si O Si Si O Si Si O O O O Si O O O O O Si O O O O O Si Si Si Si O O O O O O O O Si O O Si Si Si O O Si O Si O O Hf O Hf Hf Hf Hf O Hf O Hf Hf O O Hf O Hf O Hf O Hf O O Hf O O O Hf O Hf O O O O O O O O O O Hf O O O O O O O O O O O Hf Hf Hf O Hf O O Hf O O O O Hf O Hf O Hf O O O O Al O O O Al Al Al O O Ag Al Ag O Al O O O", "tags": "010100001001101001000101011101000010001111011110110101011011111010010011112211221221121212112222111112212221122121222111122212211112121112222121111111111111111111", "positions_angstrom": [[2.121, 7.28, 5.024], [6.344, 8.575, 9.755], [10.264, 1.556, 7.758], [1.522, 1.322, 11.958], [2.691, 8.242, 7.513], [8.355, 8.876, 6.578], [4.831, 10.38, 5.907], [0.05, 10.174, 5.798], [5.242, 2.996, 12.967], [6.27, 8.581, 8.146], [0.687, 0.964, 6.535], [9.864, 1.578, 13.973], [9.698, 3.624, 9.325], [10.127, 7.461, 5.395], [8.873, 1.26, 12.766], [0.096, 8.623, 7.81], [5.405, 4.219, 6.173], [5.065, 5.828, 9.942], [1.073, 3.748, 7.363], [0.381, 2.865, 8.518], [3.674, 9.359, 5.329], [9.577, 3.673, 10.95], [3.021, 3.514, 5.5], [7.804, 8.943, 10.35], [0.8, 4.905, 5.04], [6.75, 7.539, 13.969], [9.912, 5.656, 13.672], [4.845, 3.185, 11.423], [0.868, 6.426, 5.607], [5.48, 4.55, 10.837], [1.425, 3.586, 5.788], [3.498, 0.993, 8.13], [4.831, 1.484, 5.433], [4.603, 10.494, 7.5], [5.364, 1.88, 10.599], [6.742, 6.724, 6.416], [9.913, 8.779, 6.348], [4.023, 2.496, 7.732], [3.332, 0.586, 9.68], [1.434, 6.149, 11.834], [8.974, 0.525, 16.487], [0.578, 3.747, 11.557], [6.857, 8.356, 6.66], [3.496, 6.132, 10.122], [3.168, 8.062, 11.928], [8.756, 4.996, 11.363], [5.955, 7.116, 10.35], [1.055, 6.288, 7.226], [2.418, 7.001, 10.957], [8.84, 6.077, 12.563], [1.317, 7.613, 8.116], [8.296, 8.915, 11.892], [0.813, 2.128, 5.385], [9.166, 10.249, 12.166], [2.126, 0.716, 7.277], [4.015, 0.372, 12.28], [3.228, 3.297, 11.344], [6.137, 9.443, 5.664], [7.317, 1.304, 13.207], [1.479, 7.676, 9.741], [4.55, 0.472, 10.792], [1.51, 2.426, 9.572], [5.194, 7.025, 14.182], [5.452, 5.758, 6.787], [6.32, 2.309, 13.987], [3.242, 7.932, 5.995], [4.287, 6.706, 6.18], [5.38, 9.689, 10.357], [4.372, 2.923, 6.189], [5.309, 5.519, 8.393], [1.749, 2.707, 11.162], [9.2, 7.581, 12.048], [5.665, 1.568, 15.216], [5.934, 5.134, 15.152], [3.07, 3.537, 20.726], [4.82, 4.952, 21.212], [2.919, 5.005, 18.435], [8.475, 6.73, 17.054], [4.819, 10.199, 21.226], [6.574, 6.064, 20.932], [6.398, 8.912, 18.656], [10.068, 3.534, 20.73], [1.319, 4.949, 21.212], [3.153, 8.744, 18.436], [1.795, 6.904, 14.53], [3.069, 0.812, 20.93], [10.278, 10.235, 18.043], [4.818, 8.825, 22.697], [2.446, 3.375, 15.613], [8.316, 3.576, 22.685], [3.277, 8.156, 13.941], [4.406, 4.162, 15.533], [10.07, 2.283, 22.314], [3.069, 8.786, 20.742], [4.816, 3.58, 22.683], [1.321, 10.197, 21.226], [10.386, 1.672, 18.518], [8.243, 10.309, 18.934], [2.874, 3.026, 17.729], [1.163, 6.957, 16.606], [6.412, 10.276, 17.098], [8.322, 4.949, 21.215], [1.319, 6.384, 22.743], [0.395, 2.971, 16.262], [4.82, 1.14, 22.742], [6.567, 3.539, 20.728], [6.567, 8.787, 20.742], [1.133, 4.582, 19.133], [7.101, 3.646, 14.51], [1.32, 1.139, 22.744], [1.322, 3.578, 22.683], [2.142, 6.987, 18.425], [3.07, 7.53, 22.321], [4.835, 4.925, 19.071], [8.325, 6.383, 22.746], [10.069, 0.806, 20.934], [6.572, 0.812, 20.932], [7.717, 7.504, 18.591], [2.29, 5.254, 16.575], [1.876, 4.15, 13.957], [1.604, 10.091, 19.013], [10.071, 6.062, 20.928], [10.068, 8.783, 20.741], [4.82, 6.385, 22.741], [6.583, 3.908, 18.57], [8.318, 10.197, 21.228], [6.57, 2.287, 22.313], [8.388, 4.746, 19.085], [3.642, 1.519, 18.738], [7.939, 2.642, 17.748], [5.396, 2.213, 18.561], [3.07, 2.288, 22.311], [3.621, 0.346, 17.053], [3.068, 6.064, 20.927], [7.338, 6.168, 13.232], [2.405, 8.61, 16.475], [10.012, 3.571, 18.37], [8.32, 1.138, 22.747], [10.071, 7.53, 22.321], [1.32, 8.825, 22.697], [6.572, 7.532, 22.323], [4.877, 7.862, 18.014], [8.315, 8.824, 22.699], [7.458, 7.476, 15.415], [0.877, 0.225, 16.346], [7.693, 0.923, 17.579], [10.035, 8.153, 17.097], [1.997, 9.707, 13.936], [4.323, 9.553, 14.945], [2.443, 10.303, 15.7], [2.588, 0.709, 13.21], [5.109, 0.167, 16.007], [7.066, 8.785, 12.985], [6.817, 5.228, 16.902], [9.181, 4.03, 15.192], [10.256, 1.4, 15.669], [1.054, 9.881, 10.761], [10.056, 5.504, 16.954], [1.163, 5.605, 13.44], [8.953, 2.298, 11.51], [2.688, 1.482, 14.788], [4.652, 10.141, 19.212]]}, "run_times": ["melt and quench of 2 cells with the learned potential PET-MAD, 64 runs (162 atoms): 2,179 to 6,500 s each on 4 vCPUs (AMD EPYC, Intel Xeon).", "r²SCAN relaxation, 127 runs (162 atoms): 92 to 948 s each on 16 vCPUs (AMD EPYC, Intel Xeon).", "HSE06 single point, 4 runs (162 atoms): 328 to 1,134 s each on 16 vCPUs (AMD EPYC, Intel Xeon)."]}